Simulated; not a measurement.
{"series": "Capture at the levels of P_Ga in zinc-blende GaP", "what_changes": "the charge", "about": "These values are gathered from the members' own records, and the series may have further members that aren't given here. A pair of members is compared in the methods that have both. The methods disagree on it if two put it in opposite orders, each by more than any stated margin, and it's otherwise too close to tell if one is within that margin. Signs are counted likewise. A percentage is null where the mean size is within the margin. Agreement between methods doesn't show that they're right.", "quantities": [{"quantity": "the level above the valence band, in eV", "methods_and_checks": ["DFT, in supercells of 120 to 224 sites, with the screened hybrid HSE06, r²SCAN with 1/ε∞ of exact exchange (DD-r²SCAN), the middle-range hybrid HISS and plain r²SCAN. Each has its own band edges and its own curves, along the line between the two charges' minima. A small v is a vacancy. HSE06's levels passed their lab check, missing 55 measured ones, mostly in Si, Ge and GaN, by 0.13 eV on average (10% of the gap), while HISS's and r²SCAN's failed it. HSE06's differences within a host missed by 0.14 eV, nearly their own mean size, its only three in oxides were about 0.4 eV too shallow, and no gate oxide or silicon nitride was checked."], "members": [{"member": "(+2/+1)", "note": "Its own record has further notes.", "HSE06": 1.1, "DD-r²SCAN": 1.05, "HISS": 1.3, "r²SCAN": 0.76}, {"member": "(+1/0)", "note": "Its own record has further notes.", "HSE06": 1.23, "DD-r²SCAN": 1.29, "HISS": 1.48, "r²SCAN": 1.01}, {"member": "(0/-1)", "note": "Its own record has further notes.", "HSE06": 1.99, "DD-r²SCAN": 1.94, "HISS": 2.26, "r²SCAN": 1.6}], "agreement": {"margin": 0.03, "all methods": {"on_each_member's_sign": {"agree": 3, "disagree": 0}, "on_each_pair's_order": {"agree": 3, "disagree": 0}}, "DD-r²SCAN against HSE06": {"on_each_member's_sign": {"agree": 3, "disagree": 0}, "on_each_pair's_order": {"agree": 3, "disagree": 0}, "mean_difference": -0.0133, "mean_absolute_difference_as_percent_of_the_mean_size": 3.7, "mean_absolute_difference_in_changes_between_members_as_percent_of_their_mean_size": 12.4}, "HISS against HSE06": {"on_each_member's_sign": {"agree": 3, "disagree": 0}, "on_each_pair's_order": {"agree": 3, "disagree": 0}, "mean_difference": 0.24, "mean_absolute_difference_as_percent_of_the_mean_size": 16.7, "mean_absolute_difference_in_changes_between_members_as_percent_of_their_mean_size": 7.9}, "r²SCAN against HSE06": {"on_each_member's_sign": {"agree": 3, "disagree": 0}, "on_each_pair's_order": {"agree": 3, "disagree": 0}, "mean_difference": -0.317, "mean_absolute_difference_as_percent_of_the_mean_size": 22.0, "mean_absolute_difference_in_changes_between_members_as_percent_of_their_mean_size": 19.1}}}, {"quantity": "the mean of the two charges' relaxation energies, in eV", "methods_and_checks": ["DFT, in supercells of 120 to 224 sites, with the screened hybrid HSE06, r²SCAN with 1/ε∞ of exact exchange (DD-r²SCAN), the middle-range hybrid HISS and plain r²SCAN. Each has its own band edges and its own curves, along the line between the two charges' minima. A small v is a vacancy. These missed their lab check: 20 in HSE06, mostly in GaN, were too large by 0.17 eV on average (53% of their mean), as an offset and not a factor, though changes within a host were good to 28%."], "members": [{"member": "(+2/+1)", "note": "Its own record has further notes.", "HSE06": 0.4, "DD-r²SCAN": 0.43, "HISS": 0.54, "r²SCAN": 0.35}, {"member": "(+1/0)", "note": "Its own record has further notes. HSE06's, DD-r²SCAN's and r²SCAN's rest on an extended curve.", "HSE06": 0.89, "DD-r²SCAN": 0.86, "HISS": 0.93, "r²SCAN": 0.78}, {"member": "(0/-1)", "note": "Its own record has further notes.", "HSE06": 0.29, "DD-r²SCAN": 0.3, "HISS": 0.33, "r²SCAN": 0.26}], "agreement": {"margin": 0.03, "all methods": {"on_each_member's_sign": {"agree": 3, "disagree": 0}, "on_each_pair's_order": {"agree": 3, "disagree": 0}}, "DD-r²SCAN against HSE06": {"on_each_member's_sign": {"agree": 3, "disagree": 0}, "on_each_pair's_order": {"agree": 3, "disagree": 0}, "mean_difference": 0.00333, "mean_absolute_difference_as_percent_of_the_mean_size": 4.4, "mean_absolute_difference_in_changes_between_members_as_percent_of_their_mean_size": 10.0}, "HISS against HSE06": {"on_each_member's_sign": {"agree": 3, "disagree": 0}, "on_each_pair's_order": {"agree": 3, "disagree": 0}, "mean_difference": 0.0733, "mean_absolute_difference_as_percent_of_the_mean_size": 13.9, "mean_absolute_difference_in_changes_between_members_as_percent_of_their_mean_size": 16.7}, "r²SCAN against HSE06": {"on_each_member's_sign": {"agree": 3, "disagree": 0}, "on_each_pair's_order": {"agree": 3, "disagree": 0}, "mean_difference": -0.0633, "mean_absolute_difference_as_percent_of_the_mean_size": 12.0, "mean_absolute_difference_in_changes_between_members_as_percent_of_their_mean_size": 13.3}}}, {"quantity": "the classical barrier to capturing a hole, in eV, where the level is in the gap and the curves give one under 2.5", "methods_and_checks": ["DFT, in supercells of 120 to 224 sites, with the screened hybrid HSE06, r²SCAN with 1/ε∞ of exact exchange (DD-r²SCAN), the middle-range hybrid HISS and plain r²SCAN. Each has its own band edges and its own curves, along the line between the two charges' minima. A small v is a vacancy. These missed their lab check: half of 16 in HSE06 were 0.12 to 2.3 eV where the measured activation energy is under 0.09, so a high one doesn't show that the real capture is slow."], "members": [{"member": "(+2/+1)", "note": "Its own record has further notes.", "r²SCAN": 0.06}, {"member": "(+1/0)", "note": "Its own record has further notes. HSE06's, DD-r²SCAN's and HISS's rest on an extended curve.", "HSE06": 0.02, "DD-r²SCAN": 0.01, "HISS": 0.0, "r²SCAN": 0.06}, {"member": "(0/-1)", "note": "Its own record has further notes. HSE06's is not found, as the level stops moving."}]}]}